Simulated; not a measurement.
{"formula": "Sc3ZnC4", "space_group": "Immm", "property": "electric field gradients and quadrupole couplings", "method": {"name": "r²SCAN", "program": "dft", "known_error": "In our tests on 74 crystals, 83 quadrupole couplings of various elements lay typically 10% from the measured ones, and within 25% four times in five, though small ones can be far off."}, "notes": ["The gradients are for atoms at rest. Vzz is the tensor's principal value of largest size. A coupling is the size of eQVzz/h, for the isotope's tabulated quadrupole moment Q (Stone, IAEA, INDC(NDS)-0833, 2021). A site's number counts its element's sites in the structure's order."], "caution": "Some of these results are doubtful; see the notes after them.", "structure": {"cell": {"a": 3.395, "b": 4.507, "c": 12.213}, "sites": [["Sc", "2a", 0, 0, 0], ["Sc", "4j", 0.5, 0, 0.3131], ["Zn", "2c", 0.5, 0.5, 0], ["C", "8l", 0, 0.3432, 0.3688]], "relaxed_in": "r²SCAN", "starting_structure": "a calculated one from the Alexandria database"}, "values": {"sites": {"Sc1": {"Vzz_1e21_V_per_m2": -1.81, "asymmetry": 0.08, "Vzz_axis": "along b", "isotope": "45Sc", "quadrupole_coupling_size_MHz": 9.64, "highest_NQR_line_MHz": 2.06}, "Sc2": {"Vzz_1e21_V_per_m2": 1.76, "asymmetry": 0.45, "Vzz_axis": "along a", "isotope": "45Sc", "quadrupole_coupling_size_MHz": 9.37, "highest_NQR_line_MHz": 1.96}, "Zn": {"Vzz_1e21_V_per_m2": -1.4, "asymmetry": 0.79, "isotope": "67Zn", "quadrupole_coupling_size_MHz": 4.12, "highest_NQR_line_MHz": 1.13}, "C": {"Vzz_1e21_V_per_m2": -1.65, "asymmetry": 0.05}}}, "ground_state": {"method": "r²SCAN", "program": "dft", "energy_above_hull_meV_per_atom": 46, "magnetic_order": "none"}, "notes_on_the_results": {"notes": ["At Zn and C, a coarser mesh of k-points may change the gradient by up to a quarter, or by 0.04 × 10²¹ V/m² where it is small."]}, "run_times": {"this_property": ["r²SCAN single point with electric field gradients, 2 runs (8 atoms): 8 s (2,160 k-points) and 15 s (4,608 k-points) on 16 vCPUs (AMD EPYC)."]}}